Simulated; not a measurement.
{"formula": "KCaPS4", "space_group": "P2_1/m", "property": "orbital make-up of the electronic states", "method": {"name": "r²SCAN+rVV10, with Löwdin's projections of the states", "program": "our DFT code", "known_error": "In our tests on 61 crystals, our DFT code and VASP agreed within 0.05 eV on a centre and 1 point on a share nine times in ten, but another choice of orbitals often changes a share by 10 to 60% of itself, and typically moves a centre by 0.1 eV, or by 0.3 for an early metal's d and 0.7 for a metal's p."}, "notes": ["Our DFT code projects the states on free atoms' orbitals, made orthogonal by Löwdin's method, and our own script averages over energy, so counts and shares are approximate.", "A shell's centre is the mean energy of the middle 80% of its filled states, over all its element's atoms, and its marks are the means around their 10% and 90% points. Its count includes its share of the bonds, so a formally empty shell has one too.", "Energies are from the valence-band top, and states are counted down to −17 eV. A shell may have gaps between its marks, so its centre is a mean and needn't be a level. Weight in a distant band can pull a mark far out, and the centre too.", "The shares of the highest filled and the lowest empty state are means over any states that are degenerate with them. Those within 0.3 eV can differ, since a flatter band nearby can outweigh that state.", "The empty d shell of Ca is projected on for the shares, and not for the counts.", "The d shell of Ca is wide enough to take in part of the neighbours' states, so its weight in the filled states can be too high.", "The remaining notes are on the crystal's structure and ground state.", "The gap in r²SCAN+rVV10 is typically 20 to 30% too narrow, by our tests."], "caution": "Some of these results are doubtful; see the notes after them.", "values": {"filled_shells": {"K 3p": {"electrons_per_atom": 6.0, "centre_eV": -12.9, "lower_mark_eV": -13.0, "upper_mark_eV": -12.5}, "P 3p": {"electrons_per_atom": 2.8, "centre_eV": null, "lower_mark_eV": null, "upper_mark_eV": -4.3}, "S 3p": {"electrons_per_atom": 4.8, "centre_eV": -1.96, "lower_mark_eV": -5.2, "upper_mark_eV": -0.4}}, "shares_within_0.3_eV_of_the_valence_band_top_percent": {"S 3p": 95, "Ca 3d": 3, "the rest": 2}, "shares_within_0.3_eV_of_the_conduction_band_bottom_percent": {"S 3p": 39, "Ca 3d": 15, "P 3p": 2, "the rest": 44}, "shares_of_the_highest_filled_state_percent": {"S 3p": 98, "Ca 3d": 1, "the rest": 1}, "shares_of_the_lowest_empty_state_percent": {"S 3p": 41, "Ca 3d": 11, "P 3p": 1, "the rest": 48}}, "structure": {"cell": {"a": 6.433, "b": 6.567, "c": 8.449, "beta": 107.5}, "sites": [["K", "2e", 0.2263, 0.25, 0.4329], ["Ca", "2e", 0.2668, 0.25, 0.9498], ["P", "2e", 0.7085, 0.25, 0.815], ["S", "2e", 0.8899, 0.25, 0.0592], ["S", "2e", 0.9, 0.25, 0.662], ["S", "4f", 0.4952, 0.5033, 0.2288]], "relaxed_in": "r²SCAN+rVV10", "starting_structure": "a calculated one from the Alexandria database"}, "ground_state": {"method": "r²SCAN+rVV10", "program": "our DFT code", "energy_above_hull_meV_per_atom": 0, "magnetic_order": "none"}, "notes_on_the_results": {"notes": ["Part of P 3p lies far down, among the s bands, which pull its lower mark down to −12.5 eV, and can pull its centre too, which comes out at −7.51 eV, so neither is given as a value.", "The highest energy at which K 3p holds most of the states is −12.77 eV, and the next band begins 0.20 eV above that.", "The rest of the states lies in shells that aren't named, such as most elements' outer s, or in no orbital, as between the atoms. At the conduction-band bottom it is so large that the named shells are a poor description. Most metals' empty p shells aren't projected on, so their neighbours' counts and shares take in part of that weight."]}, "run_times": {"this_property": ["Our DFT code, r²SCAN+rVV10 single point with density of states, 2 runs (14 atoms, 48 k-points, 567-point k-mesh for the density of states): 18 s each on 16 vCPUs (AMD EPYC).", "Of these, the runs added for the analysis of the shells (methods run: r²SCAN+rVV10) used 4.8 vCPU-minutes.", "Of these, the runs added for the analysis of the band edges (methods run: r²SCAN+rVV10) used 4.8 vCPU-minutes.", "A calculation may also rest on runs that weren't added for it."]}}